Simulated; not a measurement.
{"formula": "LuC2", "space_group": "I4/mmm", "property": "relaxed structure and ground state", "method": {"name": "vdW-DF2", "program": "VASP 6.6.1", "in_general": "The crystal is relaxed with density functional theory in VASP, a plane-wave PAW code, using vdW-DF2, a nonlocal van der Waals functional, with spin. DFT starts from a learned potential's guess (PET-MAD or PET-OMat) where that lies near the starting structure, and from the starting structure too where the guess goes far. A few collinear magnetic orders are tried wherever a moment survives, and the relaxation keeps the starting symmetry unless such an order lowers it. All this is at 0 K, for perfectly ordered crystals, without zero-point energy, spin–orbit coupling or a Hubbard U. VASP gives the energies, forces and stresses, and our own optimiser moves the atoms and the cell, with the stress corrected for the finite cutoff."}, "structure": {"cell": {"a": 3.675, "c": 6.123}, "sites": [["Lu", "2a", 0, 0, 0], ["C", "4e", 0, 0, 0.394]], "relaxed_in": "vdW-DF2", "starting_structure": "a calculated one from the Materials Project", "before_relaxation": {"space_group": "I4/mmm", "cell": {"a": 3.566, "c": 6.058}, "sites": [["Lu", "2a", 0, 0, 0], ["C", "4e", 0, 0, 0.3921]]}}, "values": {"volume_Å3_per_atom": 13.78, "density_g_per_cm3": 7.99, "formation_energy_eV_per_atom": -0.288, "band_gap_eV": 0.0, "magnetic_order": "none"}, "notes_on_the_results": {"notes": ["Relaxed LuC₂: space group I4/mmm, 3 atoms in the primitive cell, 13.78 Å³ per atom, 7.99 g/cm³", "Neighbours: Lu has 10 C (2 at 2.41 and 8 at 2.68 Å). C has 1 C at 1.30 Å and 5 Lu (1 at 2.41 and 4 at 2.68 Å). The shortest Lu–Lu distance is 3.68 Å.", "Formation energy: −0.288 eV per atom, from hcp Lu (space group P6_3/mmc) and graphite (space group P6_3/mmc).", "Magnetism: no moments. No lower state came from starting with parallel spins.", "Band gap (vdW-DF2): none, so it is a metal. The density of states at the Fermi level, averaged over about 0.1 eV, is 0.26 per eV per atom."]}, "run_times": {"this_calculation": ["VASP, vdW-DF2 single point, 3 runs (3 atoms, light settings): from 17 s (576 k-points) to 29 s (576 k-points, spin-polarised) on 16 vCPUs, summing to 73 s.", "The learned potential PET-OMat, finite-difference Hessian to precondition DFT's relaxation, 2 runs (3 atoms): 13 s each on 4 vCPUs (AMD EPYC).", "VASP, vdW-DF2 relaxation, 2 runs (3 atoms): 55 s (432 k-points, 4 steps) and 1.7 min (2,400 k-points, 3 steps) on 16 vCPUs (Intel Xeon).", "VASP, vdW-DF2 single point with band energies (3 atoms, 1,024 k-points, bands at 219 k-points): 35 s on 16 vCPUs (Intel Xeon).", "Together these used 72 vCPU-minutes."]}}